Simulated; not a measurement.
{"material": "amorphous SiO₂/largely crystalline HfO₂ with an oxide layer of 50% Yb and 50% Zr, at 3.6×10¹⁴ cations/cm²", "family": "thinner and thicker dipole layers between amorphous silica and largely crystalline hafnia", "design": {"dopant": "Zr", "codopant": "Yb", "share": 50, "cations": 4}, "added_cations_1e14_per_cm2": {"Yb": 1.81, "Zr": 1.81}, "method": "Learned potentials made this structure. NEP89 quenched the two films, and PET-MAD relaxed them, and then, with every mass set to 25 u, melted the middle of the stack at 5000 K, held it at 3200 K for 4.5 ps, cooled it to 1400 K in 9 ps and then to 100 K, and relaxed it. r²SCAN in VASP at 420 eV (PAW, Γ point, dipole correction) then relaxed it for up to 12 steps, towards 0.12 eV/Å. Atoms tagged 0 stayed where the potentials put them, and those tagged 2 moved as one body. A threshold shift is the vacuum step of a blank, which is the same stack with a layer of HfO₂, less this stack's. The learned potential is poor for open 4f shells, so it melted Lu in place of Yb, and only the DFT relaxation tells the two apart. There Yb is trivalent, with its 4f electrons held in the core, so their levels are left out of the gap. Our DFT code has no PAW file of Eu, Gd or Yb with 4f in the core, so VASP calculated these cells. The undoped ones are our DFT code's. The blank's layer has as many cations as this one. What HSE06 adds to the blank is taken from a blank with eight. No cell was tested for whether bonds still join the silica to the hafnia.", "check_against_measurements": "At this dose the method failed its check. With La, Al and Y, mean shifts from the blank were 0.165 V off, where predicting no shift gives 0.166, though the three came out in the measured order. From the stack with no layer, which wasn't the check's zero, they were 0.05 V off. The measured values were interpolated or scaled from other doses, and the other elements and quantities are unchecked at this one. No measured shift was compared for Yb. No measured shift was compared for Zr.", "limits": "There is no silicon channel, gate metal or fixed charge, and the layer was put at the interface by hand. The potentials have no explicit long-range electrostatics. PET-MAD's energies favour large dipoles more than r²SCAN's do, so it probably exaggerates differences between layers. The slab's free faces can set its gap. The melt's height is fixed by an assumed volume for each oxide, which the added thickness mostly repeats.", "note": "This is one small glass. Its step scatters from glass to glass by 0.6 to 1.2 V, depending on the layer, so only the mean of many is a prediction. A state's shares are of its weight inside VASP's PAW spheres, and another division would give other shares.", "zero_of_the_shifts": "The blank only adds HfO₂ to HfO₂, which should shift nothing, yet its vacuum step lies 0.21 ± 0.05 V from that of the stack with no layer, for an unknown cause. So the zero of these shifts is unsure by about that much, and those from the blank were mostly more negative than the measured ones. This layer's mean shift is negative from the blank and positive from the stack with no layer, so the calculation doesn't show which way it moves a threshold.", "threshold_shift_of_all_cells_V": {"mean": -0.121, "standard_error": 0.069, "cells": 128, "mean_from_the_stack_with_no_layer": 0.092}, "r2SCAN": {"vacuum_step_hafnia_less_silica_eV": -1.562, "slab_gap_eV": 4.183, "highest_filled_state_shares": {"O": 0.95, "Si": 0.0, "Hf": 0.01, "Yb": 0.03, "Zr": 0.01}, "lowest_empty_state_shares": {"O": 0.14, "Si": 0.0, "Hf": 0.85, "Yb": 0.0, "Zr": 0.0}, "threshold_shift_V": 0.22, "largest_force_left_eV_per_angstrom": 0.367, "dopants": {"Yb": {"effective_coordination_number": 5.04, "oxygen_bond_angstrom": 2.227, "share_of_its_oxygens_on_Si": 0.73, "share_of_its_oxygens_on_Hf": 0.55}, "Zr": {"effective_coordination_number": 4.95, "oxygen_bond_angstrom": 2.057, "share_of_its_oxygens_on_Si": 0.45, "share_of_its_oxygens_on_Hf": 0.55}}, "Si_O_Si_bridges": 38, "oxygens_on_one_Si": 20, "O_O_bonds": 0}, "structure_from_the_learned_potentials": {"cell_angstrom": [10.5, 10.5, 28.0], "elements": "O O O O O Si Si O Si Si Si O Si Si O O O Si O Si Si O O Si Si Si O O O O O Si O O O O O O O O Si O O O Si O O O O O O O O Si O O O Si Si O Si Si Si O Si O Si O O O O O Hf O O O Hf O Hf O O O O O O O Hf O O O Hf Hf O O O O Hf O O O O O O Hf Hf O Hf O Hf O O Hf O O Hf Hf O O Hf O Hf O Hf O Hf O Hf O O Hf O Hf O O Hf O O O O O O O Hf Hf Yb Zr O O Zr O O O Yb O O", "tags": "10101100000011110010110100110001001100111010000101011100101101001011011021122222121211221221222121211111111222211122211221121112221212122121121111111111111", "positions_angstrom": [[0.797, 8.925, 11.627], [6.463, 9.793, 5.362], [9.507, 7.386, 10.343], [7.145, 3.904, 5.743], [6.959, 1.704, 13.862], [9.263, 0.813, 9.088], [5.062, 9.721, 6.2], [4.737, 3.018, 6.286], [2.286, 0.317, 6.279], [1.471, 7.931, 7.548], [6.609, 5.971, 8.635], [3.157, 4.156, 8.016], [1.854, 5.689, 11.939], [0.267, 2.212, 17.87], [1.246, 8.214, 9.162], [8.066, 2.615, 16.512], [5.326, 6.929, 8.26], [5.747, 4.28, 6.477], [2.252, 5.554, 10.352], [3.699, 2.698, 7.476], [0.055, 8.639, 10.252], [7.626, 0.794, 9.036], [3.79, 0.089, 5.643], [7.979, 3.941, 15.466], [8.681, 3.822, 6.31], [6.807, 9.943, 8.629], [9.17, 3.514, 14.416], [6.06, 7.424, 12.038], [4.597, 8.189, 6.09], [6.177, 4.528, 8.028], [0.676, 4.201, 8.654], [3.882, 1.902, 10.273], [8.748, 3.639, 7.93], [8.982, 10.395, 5.423], [2.552, 6.958, 12.722], [6.938, 5.965, 10.152], [1.889, 9.407, 6.991], [8.011, 6.479, 7.914], [9.737, 2.175, 9.839], [9.746, 9.96, 9.8], [2.179, 4.244, 9.326], [4.516, 2.015, 8.694], [8.243, 6.037, 12.328], [9.978, 0.842, 7.639], [9.97, 1.032, 6.023], [5.452, 10.163, 7.739], [8.366, 7.775, 5.6], [2.626, 2.997, 10.236], [2.732, 6.909, 7.296], [3.13, 0.485, 10.45], [0.962, 0.732, 5.415], [0.518, 1.605, 14.094], [7.28, 9.791, 12.555], [6.73, 6.001, 11.737], [9.45, 2.54, 5.664], [2.49, 1.681, 7.153], [5.905, 4.725, 12.098], [7.912, 9.303, 5.941], [6.333, 8.947, 11.566], [6.56, 9.066, 9.964], [9.066, 6.73, 6.654], [9.444, 6.045, 11.245], [4.341, 6.862, 6.951], [4.889, 5.607, 6.046], [6.553, 9.631, 16.613], [9.337, 5.275, 5.973], [9.743, 3.672, 9.2], [4.898, 9.607, 11.992], [0.046, 7.358, 6.985], [0.259, 5.98, 12.173], [9.329, 4.688, 10.376], [7.828, 9.237, 7.574], [9.566, 9.377, 21.098], [6.868, 2.758, 18.74], [2.907, 0.447, 16.546], [0.178, 0.628, 20.819], [6.897, 7.627, 22.189], [5.746, 2.377, 22.628], [4.306, 2.376, 21.109], [2.938, 9.369, 22.571], [6.056, 0.204, 17.768], [0.494, 5.878, 22.634], [2.748, 9.728, 13.764], [5.746, 5.881, 22.628], [4.295, 2.356, 18.992], [9.454, 2.239, 18.947], [6.898, 4.128, 22.194], [2.936, 5.872, 22.582], [4.467, 4.207, 16.831], [0.179, 4.126, 20.822], [9.563, 2.378, 21.101], [2.979, 7.573, 18.482], [2.9, 0.626, 20.623], [5.426, 4.126, 20.813], [2.937, 2.368, 22.587], [1.724, 6.118, 17.896], [9.564, 5.878, 21.097], [8.1, 10.281, 16.4], [0.494, 2.375, 22.638], [1.598, 1.81, 18.587], [4.069, 4.66, 14.093], [1.459, 8.951, 18.216], [1.906, 4.22, 12.635], [5.378, 3.354, 13.356], [7.97, 7.322, 18.492], [3.194, 7.177, 15.926], [3.159, 5.027, 15.682], [5.427, 7.624, 20.803], [4.309, 5.874, 21.108], [2.904, 7.614, 20.623], [8.185, 2.381, 22.566], [0.067, 5.794, 16.987], [0.032, 3.744, 17.374], [4.002, 9.328, 18.958], [1.646, 7.623, 22.208], [1.644, 4.122, 22.214], [8.154, 4.127, 20.609], [4.253, 5.972, 19.006], [2.447, 1.079, 14.794], [8.153, 0.632, 20.609], [6.894, 0.628, 22.192], [6.896, 5.486, 18.528], [3.285, 0.712, 18.465], [8.185, 9.378, 22.559], [7.788, 0.908, 18.403], [8.937, 9.504, 18.821], [2.096, 7.984, 14.488], [2.901, 4.115, 20.63], [0.495, 9.375, 22.636], [4.311, 9.374, 21.1], [0.588, 8.863, 15.386], [1.646, 0.624, 22.21], [9.481, 7.546, 17.128], [0.182, 7.628, 20.814], [5.221, 4.185, 18.566], [5.746, 9.377, 22.622], [8.186, 5.881, 22.561], [9.438, 5.78, 18.935], [8.156, 7.625, 20.607], [5.727, 9.679, 15.252], [6.648, 8.181, 17.317], [5.424, 0.628, 20.807], [10.383, 9.39, 17.189], [8.385, 4.059, 18.357], [8.889, 1.301, 14.876], [5.672, 0.224, 13.561], [1.006, 5.564, 15.18], [8.521, 5.108, 16.475], [0.708, 3.679, 14.082], [6.6, 4.203, 14.782], [4.877, 2.214, 11.544], [2.146, 3.153, 15.38], [2.827, 9.319, 11.514], [4.189, 1.657, 14.066], [10.31, 1.012, 16.844]]}, "structure_after_r2SCAN": {"cell_angstrom": [10.5, 10.5, 28.0], "elements": "O O O O O Si Si O Si Si Si O Si Si O O O Si O Si Si O O Si Si Si O O O O O Si O O O O O O O O Si O O O Si O O O O O O O O Si O O O Si Si O Si Si Si O Si O Si O O O O O Hf O O O Hf O Hf O O O O O O O Hf O O O Hf Hf O O O O Hf O O O O O O Hf Hf O Hf O Hf O O Hf O O Hf Hf O O Hf O Hf O Hf O Hf O Hf O O Hf O Hf O O Hf O O O O O O O Hf Hf Yb Zr O O Zr O O O Yb O O", "tags": "10101100000011110010110100110001001100111010000101011100101101001011011021122222121211221221222121211111111222211122211221121112221212122121121111111111111", "positions_angstrom": [[0.725, 8.865, 11.599], [6.463, 9.793, 5.362], [9.317, 7.42, 10.324], [7.145, 3.904, 5.743], [6.254, 1.578, 13.71], [9.244, 0.825, 9.077], [5.062, 9.721, 6.2], [4.737, 3.018, 6.286], [2.286, 0.317, 6.279], [1.471, 7.931, 7.548], [6.609, 5.971, 8.635], [3.157, 4.156, 8.016], [1.69, 5.555, 11.896], [-0.247, 1.602, 17.33], [1.203, 8.19, 9.181], [7.606, 2.242, 15.995], [5.326, 6.929, 8.26], [5.747, 4.28, 6.477], [2.291, 5.477, 10.356], [3.699, 2.698, 7.476], [-0.068, 8.612, 10.252], [7.608, 0.817, 9.015], [3.79, 0.089, 5.643], [7.544, 3.558, 14.977], [8.681, 3.822, 6.31], [6.807, 9.943, 8.629], [8.611, 3.095, 13.82], [6.129, 7.384, 12.074], [4.597, 8.189, 6.09], [6.177, 4.528, 8.028], [0.676, 4.201, 8.654], [3.732, 1.729, 10.144], [8.748, 3.639, 7.93], [8.982, 10.395, 5.423], [2.478, 6.754, 12.716], [6.908, 5.931, 10.158], [1.889, 9.407, 6.991], [8.011, 6.479, 7.914], [9.728, 2.179, 9.84], [9.704, 9.964, 9.785], [2.172, 4.193, 9.318], [4.516, 2.015, 8.694], [8.151, 5.869, 12.326], [9.978, 0.842, 7.639], [9.97, 1.032, 6.023], [5.452, 10.163, 7.739], [8.366, 7.775, 5.6], [2.526, 2.86, 10.151], [2.732, 6.909, 7.296], [3.004, 0.294, 10.144], [0.962, 0.732, 5.415], [0.054, 1.227, 13.603], [7.102, 9.849, 12.608], [6.621, 5.893, 11.741], [9.45, 2.54, 5.664], [2.49, 1.681, 7.153], [5.655, 4.683, 12.0], [7.912, 9.303, 5.941], [6.322, 8.9, 11.55], [6.68, 9.044, 9.966], [9.066, 6.73, 6.654], [9.315, 6.047, 11.211], [4.341, 6.862, 6.951], [4.889, 5.607, 6.046], [6.063, 9.087, 16.05], [9.337, 5.275, 5.973], [9.739, 3.676, 9.194], [4.771, 9.404, 11.659], [0.046, 7.358, 6.985], [0.189, 6.139, 12.017], [9.287, 4.691, 10.341], [7.828, 9.237, 7.574], [9.02, 8.723, 20.559], [6.368, 2.1, 18.209], [2.434, -0.241, 16.013], [-0.368, -0.027, 20.28], [6.351, 6.972, 21.65], [5.2, 1.723, 22.089], [3.76, 1.721, 20.57], [2.392, 8.714, 22.032], [5.535, -0.484, 17.316], [-0.052, 5.223, 22.095], [2.686, 9.668, 13.321], [5.2, 5.226, 22.089], [3.778, 1.696, 18.469], [8.931, 1.548, 18.396], [6.352, 3.474, 21.655], [2.39, 5.218, 22.043], [3.933, 3.517, 16.334], [-0.367, 3.471, 20.283], [9.017, 1.723, 20.562], [2.546, 6.963, 17.922], [2.354, -0.029, 20.084], [4.88, 3.471, 20.274], [2.391, 1.713, 22.048], [1.38, 5.398, 17.345], [9.018, 5.223, 20.558], [7.557, 9.84, 15.868], [-0.052, 1.72, 22.099], [1.097, 1.184, 18.032], [3.481, 4.477, 13.809], [0.984, 8.365, 17.779], [1.38, 4.001, 12.303], [4.911, 3.272, 13.18], [7.503, 6.698, 17.885], [2.887, 6.822, 15.794], [2.575, 4.584, 15.47], [4.881, 6.969, 20.264], [3.763, 5.219, 20.569], [2.358, 6.959, 20.084], [7.639, 1.727, 22.027], [-0.402, 5.241, 16.594], [-0.49, 3.168, 16.964], [3.516, 8.697, 18.455], [1.1, 6.968, 21.669], [1.098, 3.468, 21.675], [7.608, 3.473, 20.07], [3.776, 5.321, 18.491], [1.891, 0.803, 14.437], [7.608, -0.023, 20.07], [6.348, -0.026, 21.653], [6.406, 4.84, 17.94], [2.758, 0.063, 17.956], [7.639, 8.724, 22.02], [7.224, 0.243, 17.976], [8.459, 8.896, 18.292], [2.166, 7.961, 14.304], [2.355, 3.461, 20.091], [-0.051, 8.721, 22.096], [3.765, 8.719, 20.561], [0.426, 8.436, 14.947], [1.1, -0.031, 21.671], [9.11, 7.021, 16.638], [-0.364, 6.974, 20.275], [4.732, 3.534, 18.04], [5.2, 8.723, 22.083], [7.64, 5.227, 22.022], [8.929, 5.186, 18.438], [7.61, 6.971, 20.068], [5.129, 9.273, 14.763], [6.273, 7.596, 16.652], [4.878, -0.027, 20.268], [9.989, 8.858, 16.675], [7.886, 3.419, 17.811], [8.199, 0.776, 14.211], [4.943, 0.143, 13.265], [0.486, 5.007, 14.834], [8.158, 4.667, 16.013], [0.161, 3.288, 13.66], [6.135, 4.064, 14.522], [4.653, 1.915, 11.486], [1.573, 2.739, 15.055], [2.704, 9.043, 11.072], [3.603, 1.579, 13.838], [9.888, 0.448, 16.226]]}, "run_times": ["melt and quench of 2 cells with the learned potential PET-MAD, 64 runs (155 atoms): 2,494 to 3,785 s each on 4 vCPUs (AMD EPYC, Intel Xeon).", "r²SCAN relaxation in VASP, 128 runs (155 atoms): 905 to 5,719 s each on 16 vCPUs (AMD EPYC, Intel Xeon).", "HSE06 single point in VASP, 4 runs (155 atoms): 1,157 to 1,692 s each on 16 vCPUs (AMD EPYC, Intel Xeon)."]}